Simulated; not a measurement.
{"formula": "Li6Ho(BO3)3", "space_group": "P2_1/c", "property": "point defect", "of": {"defect": "Si on B's site", "site": ["B", "4e", 0.0599, 0.6155, 0.6892]}, "method": {"name": "r²SCAN supercell at one k-point, searched from several starting structures in PBEsol, corrected for its size, and set against HSE06's band edges", "program": "VASP 6.6.1, with our DFT code for the band edges and the permittivity, and pydefect 0.10.1 for the correction"}, "notes": ["Charges from +1 to −1 were calculated, in a supercell of 228 atoms whose images lie 10.9 Å apart. There, at one mean-value k-point, away from Γ, VASP relaxed eleven defect structures with PBEsol, and then, with r²SCAN, the best at each charge that the defect held. A relaxation stops, often at its first step in the second functional, once it is predicted to gain under 4 meV more in the first or 8 meV in the second, and that gain is counted. One that runs out of steps may have up to 50 meV left. The size correction (after Kumagai and Oba) uses a static permittivity of 6.9 to 9.0 by axis. Of two sites it is on the one that is lowest at a charge of +1, by 0.08 eV in PBEsol. Its other charges were started only there, and on another site its levels may differ.", "Aligned by the mean electrostatic potential, HSE06's valence-band top lies 0.84 eV below r²SCAN's, and its conduction-band bottom 0.33 eV above r²SCAN's, whose gap is 5.42 eV with the supercell's settings. The 4f electrons of Ho are held in the core, so any band edge, level or trapping that they would bring is left out. Unless it is said below, a deep level stays put while those edges move, so its depth changes by that edge's shift.", "The remaining notes are on the crystal's structure and ground state.", "Ho is calculated as trivalent, with its 4f electrons held in the core, so their moment and levels are left out. Its PAW file is pslibrary's, regenerated with an added f projector that was set by agreement with VASP.", "The gap in r²SCAN is usually too narrow, but the 4f levels that are left out, above all Pr's and Tb's, can really lie inside a wide gap, and make the real one narrower still."], "caution": "Some of these results are doubtful; see the notes after them.", "structure": {"cell": {"a": 7.144, "b": 16.285, "c": 6.611, "beta": 105.28}, "sites": [["Li", "4e", 0.0459, 0.03, 0.1705], ["Li", "4e", 0.0609, 0.7049, 0.0457], ["Li", "4e", 0.1936, 0.5347, 0.0557], ["Li", "4e", 0.2154, 0.2058, 0.8657], ["Li", "4e", 0.3643, 0.0531, 0.9166], ["Li", "4e", 0.4291, 0.0037, 0.3236], ["Ho", "4e", 0.4194, 0.6903, 0.8475], ["B", "4e", 0.0599, 0.6155, 0.6892], ["B", "4e", 0.2147, 0.1213, 0.5001], ["B", "4e", 0.4145, 0.6354, 0.3381], ["O", "4e", 0.0363, 0.0884, 0.4141], ["O", "4e", 0.0782, 0.6987, 0.7292], ["O", "4e", 0.1076, 0.0788, 0.9241], ["O", "4e", 0.2237, 0.5685, 0.7711], ["O", "4e", 0.2409, 0.2032, 0.5581], ["O", "4e", 0.3526, 0.6854, 0.1648], ["O", "4e", 0.3818, 0.0744, 0.5401], ["O", "4e", 0.4104, 0.5525, 0.3238], ["O", "4e", 0.491, 0.674, 0.5289]], "relaxed_in": "r²SCAN", "starting_structure": "a measured one from the Crystallography Open Database"}, "values": {"host_band_gap_eV": 6.59, "stable_charges": [1, -1], "transition_levels": [{"charges": "+1/-1", "above_valence_band_eV": 4.52, "below_conduction_band_eV": 2.07}], "formation_energy_with_fermi_level_at_valence_band_top_eV": {"+1": -2.29, "0": 2.36, "-1": 6.75}, "formation_energy_with_fermi_level_in_mid_gap_eV": 1.01, "growth_for_these_energies": {"favours_the_defect": "most", "chemical_potentials_from_elements_at_0_K_eV": {"Si": -0.51, "B": -0.1}, "in_equilibrium_with": ["solid HoBO₃ from the Materials Project", "solid Li₃BO₃ from the Materials Project", "solid HoB₄ from the Materials Project", "solid Li₄SiO₄ from the Materials Project", "solid Li₂SiO₃ from the Materials Project"]}, "capture_of_a_carrier": {"charge_before": -1, "captures": "hole", "zero_phonon_line_eV": 4.39, "relaxation_energy_eV": 1.74, "mean_phonon_energy_meV": 73, "huang_rhys_factor": 23.7, "classical_barrier_to_nonradiative_capture_eV": 1.01, "emission_peak_if_radiative_eV": 2.65, "emission_width_at_300_K_eV": 0.89}}, "ground_state": {"method": "r²SCAN", "program": "our DFT code", "energy_above_hull_meV_per_atom": 2, "magnetic_order_without_4f_moments": "none"}, "notes_on_the_results": {"notes": ["The level (+1/−1) takes more than one electron at once (negative U), and there the charge 0 lies 0.13 eV higher.", "At a charge of +1, it has 4 O at 1.59 to 1.74 Å, where B had 3 O at 1.38 Å, and lies 0.5 Å off the site. At a charge of −1, it has 3 O at 1.67 to 1.71 Å, where B had 3 O at 1.38 Å, and lies 0.8 Å off the site, and one Li atom has moved 0.8 Å towards the defect's site.", "These energies put the crystal 2 meV per atom above its competing phases of other formulas, which is within the functional's error, so it is taken as level with them, which narrows the chemical potentials' range or fixes them.", "At a charge of −1 the defect can capture a hole from the valence-band top, which frees 4.39 eV. The atoms then move, by 3.3 amu^½ Å in mass-weighted distance, and give 1.74 eV to phonons, so the emission peaks at 2.65 eV. Of that relaxation, 0.36 eV is the correction for the cell's size, mostly for the ions' polarisation beyond it. The motion and its forces are only those within the cell. By the forces that set off that motion, the phonons' mean energy is 73 meV, and so the Huang–Rhys factor is 24. That makes the band 0.84 eV wide at half its height in the cold, and 0.89 eV at 300 K. The two states' parabolas cross 1.0 eV up, which is the classical barrier to capture without light. Any error in HSE06's gap passes into these energies. This capture is at the level (0/−1), 4.39 eV above the valence-band top and 2.20 eV below the conduction-band bottom. That isn't among the levels above, since the state at a charge of 0 misses being stable by 0.13 eV where it comes nearest. In that state, with one unpaired electron and 41% of the atoms' spin on one Si, it has 3 O at 1.62 Å, where B had 3 O at 1.38 Å, and lies 0.5 Å off the site. Stiff modes rule the phonons' mean energy, so the Huang–Rhys factor is a lower bound. The hole is taken from its band's edge, though by this method it first traps itself in this crystal, by 0.93 eV, which would lower the zero-phonon line by as much. In our tests in GaN, this method's emission peaks were 0.15 to 0.9 eV too low.", "It didn't settle on every site, so a lower one may have been missed.", "O₂ is taken as no richer than at 1000 K and 1 bar, and all else is at 0 K. With the Fermi level less than 2.29 eV above the valence-band top its energy is below zero, so it would form until it had pushed the Fermi level back. The supercell's shape and volume were held, and the strain around this Si reaches its images, so the formation energies may be too high or too low.", "Only the nearest neighbours are listed, so longer bonds may be left out. HSE06 often makes so wide a gap too narrow, by a few tenths of an eV or, in the widest, by over 2 eV, so levels may lie further from one edge or both than is given, and one just inside the true gap may be missed. The edges' error also passes into the formation energies of charged states, and of those with a shallow or localised carrier."], "on_the_method": {"known_error": "Twenty donors' levels were 0.15 eV from measured ones on average, but the seven deeper than 0.1 eV were 0.4 off and the worst 1.4; formation energies were 0.5 eV off for Schottky and Frenkel pairs, nearly all in halides, and a like calculation of neutral oxygen vacancies was 0.8 eV off."}}, "run_times": {"this_property": ["Our DFT code, r²SCAN single point (76 atoms, 16 k-points): 13 s on 16 vCPUs (AMD EPYC).", "Our DFT code, HSE06 single point (76 atoms, 10 k-points): 3.0 min on 32 vCPUs (AMD EPYC).", "Our DFT code, r²SCAN single point with band energies (76 atoms, 24 k-points, bands at 4 k-points): 19 s on 16 vCPUs (AMD EPYC).", "Our DFT code, r²SCAN DFPT Γ-point phonons, permittivity and Born charges with their ground state (76 atoms, 16 k-points): 1.8 h on 16 vCPUs (AMD EPYC).", "pydefect, finite-size charge corrections, 10 runs: 3 to 4 s each on 4 vCPUs, summing to 32 s.", "Its runs, timed or not, include those on the perfect crystal, and any on an element, but not those behind its hull of competing phases."]}}